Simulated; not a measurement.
{"formula": "Sr2ScCrO6", "space_group": "C2/m", "property": "orbital make-up of the electronic states", "method": {"name": "r²SCAN+U (U = 1 eV on Cr), with Löwdin's projections of the states", "program": "our DFT code", "known_error": "In our tests on eleven compounds of Cr to Ni, VASP's U, which acts on other orbitals than our DFT code's, gave the d states 1 to 9 points more of the valence edge, in one made the lowest empty state another band's, and moved the d states' centre up by up to 0.4 eV and the anion's p down by up to 0.6 in the five where those were compared, while another choice of orbitals often changes a share by 10 to 60% of itself."}, "notes": ["Our DFT code projects the states on free atoms' orbitals, made orthogonal by Löwdin's method, and our own script averages over energy, so counts and shares are approximate.", "A shell's centre is the mean energy of the middle 80% of its filled states, over all its element's atoms, and its marks are the means around their 10% and 90% points. Its count includes its share of the bonds, so a formally empty shell has one too.", "What a shell has below the lowest energy that is counted, as in the 2s bands of N, O and F, is left out, so its count can be short.", "Energies are from the valence-band top, and states are counted down to −12 eV. A shell may have gaps between its marks, so its centre is a mean and needn't be a level. Weight in a distant band can pull a mark far out, and the centre too.", "The U lowers the filled states of the shell that it acts on and raises the empty ones, so these figures depend on its size.", "The shares of the highest filled and the lowest empty state are means over any states that are degenerate with them. Those within 0.3 eV can differ, since a flatter band nearby can outweigh that state.", "The rest of the states lies in shells that aren't named, such as most elements' outer s, or in no orbital, as between the atoms. Most metals' empty p shells aren't projected on, so their neighbours' counts and shares take in part of that weight.", "The empty d shell of Sr is projected on for the shares, and not for the counts.", "The d shells of Sr and Sc are wide enough to take in part of the neighbours' states, so their weight in the filled states can be too high.", "The remaining notes are on the crystal's structure and ground state.", "r²SCAN+U can choose the wrong magnetic order, or give one to a crystal that really has none.", "With a U, an order of the d orbitals can distort a crystal far more than it really does."], "caution": "The crystal's structure or ground state is in some doubt; see the notes after the results.", "values": {"filled_shells": {"Sc 3d": {"electrons_per_atom": 1.3, "centre_eV": -3.12, "lower_mark_eV": -4.8, "upper_mark_eV": -1.4}, "Cr 3d": {"electrons_per_atom": 3.9, "centre_eV": -4.06, "lower_mark_eV": -5.0, "upper_mark_eV": -0.9}, "O 2p": {"electrons_per_atom": 5.0, "centre_eV": -2.57, "lower_mark_eV": -4.6, "upper_mark_eV": -0.9}}, "shares_within_0.3_eV_of_the_valence_band_top_percent": {"O 2p": 51, "Cr 3d": 41, "Sr 4d": 4, "Sc 3d": 1, "the rest": 4}, "shares_within_0.3_eV_of_the_conduction_band_bottom_percent": {"Cr 3d": 57, "O 2p": 33, "Sc 3d": 4, "Sr 4d": 3, "the rest": 4}, "shares_of_the_highest_filled_state_percent": {"O 2p": 51, "Cr 3d": 42, "Sr 4d": 4, "Sc 3d": 1, "the rest": 3}, "shares_of_the_lowest_empty_state_percent": {"Cr 3d": 57, "O 2p": 30, "Sc 3d": 9, "the rest": 3}, "other_spins_edge_below_the_valence_band_top_eV": 0.28, "other_spins_edge_above_the_conduction_band_bottom_eV": 1.02, "top_and_bottom_have_opposite_spins": false}, "structure": {"cell": {"a": 9.546, "b": 5.569, "c": 5.582, "beta": 125.64}, "sites": [["Sr", "4i", 0.2491, 0, 0.7481], ["Sc", "2a", 0, 0, 0], ["Cr", "2d", 0, 0.5, 0.5], ["O", "4i", 0.2668, 0, 0.2307], ["O", "8j", 0.018, 0.2607, 0.2799]], "relaxed_in": "r²SCAN+U (U = 1 eV on Cr)", "starting_structure": "a calculated one from the Alexandria database"}, "ground_state": {"method": "r²SCAN+U", "program": "our DFT code", "energy_above_hull_meV_per_atom": 60, "magnetic_order": "ferromagnetic"}, "notes_on_the_results": {"notes": ["The remaining notes are on the crystal's structure and ground state.", "The crystal's relaxation began in space group Fm-3m with 10 atoms in the primitive cell, and didn't keep that symmetry.", "The electrons with a U may settle in several states, and this is the lowest that a search found in this cell.", "In our tests on oxides of tetravalent or pentavalent Cr, so narrow a gap in r²SCAN with a U was typically a quarter of HSE06's. So it may be several times too narrow, though the only one that we could set against measurement was too wide."]}, "run_times": {"this_property": ["Our DFT code, r²SCAN+U single point with density of states, 2 runs (20 atoms, 144 k-points, 864-point k-mesh for the density of states, spin-polarised): 2.4 to 2.9 min each on 16 vCPUs (Intel Xeon).", "Of these, the runs added for the analysis of the shells (methods run: r²SCAN+U) used 46 vCPU-minutes.", "Of these, the runs added for the analysis of the band edges (methods run: r²SCAN+U) used 39 vCPU-minutes.", "A calculation may also rest on runs that weren't added for it."]}}